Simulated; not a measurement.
{"series": "on several surfaces: first SiH₂(NHtBu)₂ binds at X–H and loses NHtBu as tBuNH₂; and in this step the radical NH₂ takes a hydrogen from the grafted group's central atom", "what_changes": "the surface", "about": "These values are gathered from the members' own records, and the series may have further members that aren't given here. A pair of members is compared in the methods that have both. The methods disagree on it if two put it in opposite orders, each by more than any stated margin, and it's otherwise too close to tell if one is within that margin. Signs are counted likewise. A percentage is null where the mean size is within the margin. Agreement between methods doesn't show that they're right.", "quantities": [{"quantity": "the barrier from the lowest earlier minimum on the surface to the saddle, in eV", "methods_and_checks": ["Plane-wave PAW DFT on slabs in VASP 6.6.1, with no zero-point terms. A learned potential proposed the structures, r²SCAN+rVV10 converged them, and any other method is a single point on those. This sort of step hasn't been checked against measurements. Where 17 of our saddles' energies from the gas were set against experiments, mostly for small molecules on silicon and metals, r²SCAN+rVV10 was off by 0.38 eV on average (70% of their mean size), and too low in 16. On the same structures the error was 0.30 eV (55%) in rev-vdW-DF2, 0.28 eV (51%) in RPBE. These checks, and any counts of repeated searches, are from calculations in our DFT code, another code. On our DFT code's structures for 81 cases, VASP's barriers and energies differed from that code's by a mean 0.016 eV in r²SCAN+rVV10 (1.4% of their mean size), by 0.009 eV or less in HSE06-D3(BJ) and RPBE (under 1%), and by 0.031 eV in rev-vdW-DF2 (3%). In the 38 quickest of 64 cases that were repeated whole, r²SCAN+rVV10's values differed by a median 0.013 eV (1%). But three of those searches ended with another path or site, and had values up to fourfold, or 1.5 eV, apart. RPBE has no dispersion term, so can put a state that dispersion binds, as it does a large adsorbed molecule, far too high. The methods' agreement is therefore also counted without it. A value “on a cluster” is a hybrid's on the slab, corrected to the named method on a cluster that is cut from it, and so isn't independent of that hybrid's."], "members": [{"member": "α-cristobalite SiO₂(101) with 4.9 single silanols per nm²", "note": "Its own record lists a doubt. Its radical was aimed by rule, with no wider search. It takes a hydrogen bond from an OH at the path's start, but not at its top saddle.", "r²SCAN+rVV10": 0.44, "CCSD(T) on a cluster": 0.63, "HSE06-D3(BJ)": 0.43, "rev-vdW-DF2": 0.25, "RPBE": 0.09, "ωB97M-V on a cluster": 0.59}, {"member": "β-Si₃N₄(0001) with 6.0 NH₂ and 6.0 NH per nm²", "note": "Its radical was aimed by rule, with no wider search.", "r²SCAN+rVV10": 0.09, "CCSD(T) on a cluster": 0.25, "HSE06-D3(BJ)": 0.09, "rev-vdW-DF2": -0.03, "RPBE": -0.05, "ωB97M-V on a cluster": 0.23}], "agreement": {"margin": 0.03, "all methods but CCSD(T) on a cluster and RPBE and ωB97M-V on a cluster": {"on_each_member's_sign": {"agree": 1, "disagree": 0, "too_close_to_tell": 1}, "on_each_pair's_order": {"agree": 1, "disagree": 0}}, "all methods": {"on_each_member's_sign": {"agree": 1, "disagree": 1}, "on_each_pair's_order": {"agree": 1, "disagree": 0}}, "HSE06-D3(BJ) against r²SCAN+rVV10": {"on_each_member's_sign": {"agree": 2, "disagree": 0}, "on_each_pair's_order": {"agree": 1, "disagree": 0}, "mean_difference": -0.005, "mean_absolute_difference_as_percent_of_the_mean_size": 1.9, "mean_absolute_difference_in_changes_between_members_as_percent_of_their_mean_size": 2.9}, "rev-vdW-DF2 against r²SCAN+rVV10": {"on_each_member's_sign": {"agree": 1, "disagree": 0, "too_close_to_tell": 1}, "on_each_pair's_order": {"agree": 1, "disagree": 0}, "mean_difference": -0.155, "mean_absolute_difference_as_percent_of_the_mean_size": 58.5, "mean_absolute_difference_in_changes_between_members_as_percent_of_their_mean_size": 20.0}, "CCSD(T) on a cluster against r²SCAN+rVV10": {"on_each_member's_sign": {"agree": 2, "disagree": 0}, "on_each_pair's_order": {"agree": 1, "disagree": 0}, "mean_difference": 0.175, "mean_absolute_difference_as_percent_of_the_mean_size": 66.0, "mean_absolute_difference_in_changes_between_members_as_percent_of_their_mean_size": 8.6}, "RPBE against r²SCAN+rVV10": {"on_each_member's_sign": {"agree": 1, "disagree": 1}, "on_each_pair's_order": {"agree": 1, "disagree": 0}, "mean_difference": -0.245, "mean_absolute_difference_as_percent_of_the_mean_size": 92.5, "mean_absolute_difference_in_changes_between_members_as_percent_of_their_mean_size": 60.0}, "ωB97M-V on a cluster against r²SCAN+rVV10": {"on_each_member's_sign": {"agree": 2, "disagree": 0}, "on_each_pair's_order": {"agree": 1, "disagree": 0}, "mean_difference": 0.145, "mean_absolute_difference_as_percent_of_the_mean_size": 54.7, "mean_absolute_difference_in_changes_between_members_as_percent_of_their_mean_size": 2.9}}}, {"quantity": "the largest rise on the whole way from the reactants to the products, any desorption included, in eV", "methods_and_checks": ["Plane-wave PAW DFT on slabs in VASP 6.6.1, with no zero-point terms. A learned potential proposed the structures, r²SCAN+rVV10 converged them, and any other method is a single point on those. This sort of step hasn't been checked against measurements. Where 17 of our saddles' energies from the gas were set against experiments, mostly for small molecules on silicon and metals, r²SCAN+rVV10 was off by 0.38 eV on average (70% of their mean size), and too low in 16. On the same structures the error was 0.30 eV (55%) in rev-vdW-DF2, 0.28 eV (51%) in RPBE. These checks, and any counts of repeated searches, are from calculations in our DFT code, another code. On our DFT code's structures for 81 cases, VASP's barriers and energies differed from that code's by a mean 0.016 eV in r²SCAN+rVV10 (1.4% of their mean size), by 0.009 eV or less in HSE06-D3(BJ) and RPBE (under 1%), and by 0.031 eV in rev-vdW-DF2 (3%). In the 38 quickest of 64 cases that were repeated whole, r²SCAN+rVV10's values differed by a median 0.013 eV (1%). But three of those searches ended with another path or site, and had values up to fourfold, or 1.5 eV, apart. RPBE has no dispersion term, so can put a state that dispersion binds, as it does a large adsorbed molecule, far too high. The methods' agreement is therefore also counted without it. A value “on a cluster” is a hybrid's on the slab, corrected to the named method on a cluster that is cut from it, and so isn't independent of that hybrid's."], "members": [{"member": "α-cristobalite SiO₂(101) with 4.9 single silanols per nm²", "note": "Its own record lists a doubt. Its radical was aimed by rule, with no wider search. It takes a hydrogen bond from an OH at the path's start, but not at its top saddle.", "r²SCAN+rVV10": 0.66, "CCSD(T) on a cluster": 0.63, "HSE06-D3(BJ)": 0.62, "rev-vdW-DF2": 0.62, "RPBE": 0.14, "ωB97M-V on a cluster": 0.61}, {"member": "β-Si₃N₄(0001) with 6.0 NH₂ and 6.0 NH per nm²", "note": "Its radical was aimed by rule, with no wider search.", "r²SCAN+rVV10": 0.31, "CCSD(T) on a cluster": 0.27, "HSE06-D3(BJ)": 0.29, "rev-vdW-DF2": 0.27, "RPBE": 0.0, "ωB97M-V on a cluster": 0.26}], "agreement": {"margin": 0.03, "all methods but CCSD(T) on a cluster and RPBE and ωB97M-V on a cluster": {"on_each_member's_sign": {"agree": 2, "disagree": 0}, "on_each_pair's_order": {"agree": 1, "disagree": 0}}, "all methods": {"on_each_member's_sign": {"agree": 1, "disagree": 0, "too_close_to_tell": 1}, "on_each_pair's_order": {"agree": 1, "disagree": 0}}, "HSE06-D3(BJ) against r²SCAN+rVV10": {"on_each_member's_sign": {"agree": 2, "disagree": 0}, "on_each_pair's_order": {"agree": 1, "disagree": 0}, "mean_difference": -0.03, "mean_absolute_difference_as_percent_of_the_mean_size": 6.2, "mean_absolute_difference_in_changes_between_members_as_percent_of_their_mean_size": 5.7}, "rev-vdW-DF2 against r²SCAN+rVV10": {"on_each_member's_sign": {"agree": 2, "disagree": 0}, "on_each_pair's_order": {"agree": 1, "disagree": 0}, "mean_difference": -0.04, "mean_absolute_difference_as_percent_of_the_mean_size": 8.2, "mean_absolute_difference_in_changes_between_members_as_percent_of_their_mean_size": 0.0}, "CCSD(T) on a cluster against r²SCAN+rVV10": {"on_each_member's_sign": {"agree": 2, "disagree": 0}, "on_each_pair's_order": {"agree": 1, "disagree": 0}, "mean_difference": -0.035, "mean_absolute_difference_as_percent_of_the_mean_size": 7.2, "mean_absolute_difference_in_changes_between_members_as_percent_of_their_mean_size": 2.9}, "RPBE against r²SCAN+rVV10": {"on_each_member's_sign": {"agree": 1, "disagree": 0, "too_close_to_tell": 1}, "on_each_pair's_order": {"agree": 1, "disagree": 0}, "mean_difference": -0.415, "mean_absolute_difference_as_percent_of_the_mean_size": 85.6, "mean_absolute_difference_in_changes_between_members_as_percent_of_their_mean_size": 60.0}, "ωB97M-V on a cluster against r²SCAN+rVV10": {"on_each_member's_sign": {"agree": 2, "disagree": 0}, "on_each_pair's_order": {"agree": 1, "disagree": 0}, "mean_difference": -0.05, "mean_absolute_difference_as_percent_of_the_mean_size": 10.3, "mean_absolute_difference_in_changes_between_members_as_percent_of_their_mean_size": 0.0}}}, {"quantity": "the saddle's energy from the gas, in eV", "methods_and_checks": ["Plane-wave PAW DFT on slabs in VASP 6.6.1, with no zero-point terms. A learned potential proposed the structures, r²SCAN+rVV10 converged them, and any other method is a single point on those. This sort of step hasn't been checked against measurements. Where 17 of our saddles' energies from the gas were set against experiments, mostly for small molecules on silicon and metals, r²SCAN+rVV10 was off by 0.38 eV on average (70% of their mean size), and too low in 16. On the same structures the error was 0.30 eV (55%) in rev-vdW-DF2, 0.28 eV (51%) in RPBE. These checks, and any counts of repeated searches, are from calculations in our DFT code, another code. On our DFT code's structures for 81 cases, VASP's barriers and energies differed from that code's by a mean 0.016 eV in r²SCAN+rVV10 (1.4% of their mean size), by 0.009 eV or less in HSE06-D3(BJ) and RPBE (under 1%), and by 0.031 eV in rev-vdW-DF2 (3%). In the 38 quickest of 64 cases that were repeated whole, r²SCAN+rVV10's values differed by a median 0.013 eV (1%). But three of those searches ended with another path or site, and had values up to fourfold, or 1.5 eV, apart. RPBE has no dispersion term, so can put a state that dispersion binds, as it does a large adsorbed molecule, far too high. The methods' agreement is therefore also counted without it. A value “on a cluster” is a hybrid's on the slab, corrected to the named method on a cluster that is cut from it, and so isn't independent of that hybrid's."], "members": [{"member": "α-cristobalite SiO₂(101) with 4.9 single silanols per nm²", "note": "Its own record lists a doubt. Its radical was aimed by rule, with no wider search. It takes a hydrogen bond from an OH at the path's start, but not at its top saddle.", "r²SCAN+rVV10": -0.08, "CCSD(T) on a cluster": 0.15, "HSE06-D3(BJ)": -0.07, "rev-vdW-DF2": -0.22, "RPBE": -0.01, "ωB97M-V on a cluster": 0.09}, {"member": "β-Si₃N₄(0001) with 6.0 NH₂ and 6.0 NH per nm²", "note": "Its radical was aimed by rule, with no wider search.", "r²SCAN+rVV10": -0.21, "CCSD(T) on a cluster": 0.03, "HSE06-D3(BJ)": -0.17, "rev-vdW-DF2": -0.33, "RPBE": -0.05, "ωB97M-V on a cluster": -0.02}], "agreement": {"margin": 0.03, "all methods but CCSD(T) on a cluster and RPBE and ωB97M-V on a cluster": {"on_each_member's_sign": {"agree": 2, "disagree": 0}, "on_each_pair's_order": {"agree": 1, "disagree": 0}}, "all methods": {"on_each_member's_sign": {"agree": 0, "disagree": 1, "too_close_to_tell": 1}, "on_each_pair's_order": {"agree": 1, "disagree": 0}}, "HSE06-D3(BJ) against r²SCAN+rVV10": {"on_each_member's_sign": {"agree": 2, "disagree": 0}, "on_each_pair's_order": {"agree": 1, "disagree": 0}, "mean_difference": 0.025, "mean_absolute_difference_as_percent_of_the_mean_size": 17.2, "mean_absolute_difference_in_changes_between_members_as_percent_of_their_mean_size": 23.1}, "rev-vdW-DF2 against r²SCAN+rVV10": {"on_each_member's_sign": {"agree": 2, "disagree": 0}, "on_each_pair's_order": {"agree": 1, "disagree": 0}, "mean_difference": -0.13, "mean_absolute_difference_as_percent_of_the_mean_size": 89.7, "mean_absolute_difference_in_changes_between_members_as_percent_of_their_mean_size": 15.4}, "CCSD(T) on a cluster against r²SCAN+rVV10": {"on_each_member's_sign": {"agree": 0, "disagree": 1, "too_close_to_tell": 1}, "on_each_pair's_order": {"agree": 1, "disagree": 0}, "mean_difference": 0.235, "mean_absolute_difference_as_percent_of_the_mean_size": 162.1, "mean_absolute_difference_in_changes_between_members_as_percent_of_their_mean_size": 7.7}, "RPBE against r²SCAN+rVV10": {"on_each_member's_sign": {"agree": 1, "disagree": 0, "too_close_to_tell": 1}, "on_each_pair's_order": {"agree": 1, "disagree": 0}, "mean_difference": 0.115, "mean_absolute_difference_as_percent_of_the_mean_size": 79.3, "mean_absolute_difference_in_changes_between_members_as_percent_of_their_mean_size": 69.2}, "ωB97M-V on a cluster against r²SCAN+rVV10": {"on_each_member's_sign": {"agree": 0, "disagree": 1, "too_close_to_tell": 1}, "on_each_pair's_order": {"agree": 1, "disagree": 0}, "mean_difference": 0.18, "mean_absolute_difference_as_percent_of_the_mean_size": 124.1, "mean_absolute_difference_in_changes_between_members_as_percent_of_their_mean_size": 15.4}}}, {"quantity": "the adsorption energy, in eV", "methods_and_checks": ["Plane-wave PAW DFT on slabs in VASP 6.6.1, with no zero-point terms. A learned potential proposed the structures, r²SCAN+rVV10 converged them, and any other method is a single point on those. This sort of step hasn't been checked against measurements. Where 17 of our saddles' energies from the gas were set against experiments, mostly for small molecules on silicon and metals, r²SCAN+rVV10 was off by 0.38 eV on average (70% of their mean size), and too low in 16. On the same structures the error was 0.30 eV (55%) in rev-vdW-DF2, 0.28 eV (51%) in RPBE. These checks, and any counts of repeated searches, are from calculations in our DFT code, another code. On our DFT code's structures for 81 cases, VASP's barriers and energies differed from that code's by a mean 0.016 eV in r²SCAN+rVV10 (1.4% of their mean size), by 0.009 eV or less in HSE06-D3(BJ) and RPBE (under 1%), and by 0.031 eV in rev-vdW-DF2 (3%). In the 38 quickest of 64 cases that were repeated whole, r²SCAN+rVV10's values differed by a median 0.013 eV (1%). But three of those searches ended with another path or site, and had values up to fourfold, or 1.5 eV, apart. RPBE has no dispersion term, so can put a state that dispersion binds, as it does a large adsorbed molecule, far too high. The methods' agreement is therefore also counted without it. A value “on a cluster” is a hybrid's on the slab, corrected to the named method on a cluster that is cut from it, and so isn't independent of that hybrid's."], "members": [{"member": "α-cristobalite SiO₂(101) with 4.9 single silanols per nm²", "note": "Its own record lists a doubt. Its radical was aimed by rule, with no wider search. It takes a hydrogen bond from an OH at the path's start, but not at its top saddle.", "r²SCAN+rVV10": -0.51, "CCSD(T) on a cluster": -0.48, "HSE06-D3(BJ)": -0.5, "rev-vdW-DF2": -0.47, "RPBE": -0.1, "ωB97M-V on a cluster": -0.5}, {"member": "β-Si₃N₄(0001) with 6.0 NH₂ and 6.0 NH per nm²", "note": "Its radical was aimed by rule, with no wider search.", "r²SCAN+rVV10": -0.3, "CCSD(T) on a cluster": -0.22, "HSE06-D3(BJ)": -0.26, "rev-vdW-DF2": -0.3, "RPBE": 0.0, "ωB97M-V on a cluster": -0.25}], "agreement": {"margin": 0.03, "all methods but CCSD(T) on a cluster and RPBE and ωB97M-V on a cluster": {"on_each_member's_sign": {"agree": 2, "disagree": 0}, "on_each_pair's_order": {"agree": 1, "disagree": 0}}, "all methods": {"on_each_member's_sign": {"agree": 1, "disagree": 0, "too_close_to_tell": 1}, "on_each_pair's_order": {"agree": 1, "disagree": 0}}, "HSE06-D3(BJ) against r²SCAN+rVV10": {"on_each_member's_sign": {"agree": 2, "disagree": 0}, "on_each_pair's_order": {"agree": 1, "disagree": 0}, "mean_difference": 0.025, "mean_absolute_difference_as_percent_of_the_mean_size": 6.2, "mean_absolute_difference_in_changes_between_members_as_percent_of_their_mean_size": 14.3}, "rev-vdW-DF2 against r²SCAN+rVV10": {"on_each_member's_sign": {"agree": 2, "disagree": 0}, "on_each_pair's_order": {"agree": 1, "disagree": 0}, "mean_difference": 0.02, "mean_absolute_difference_as_percent_of_the_mean_size": 4.9, "mean_absolute_difference_in_changes_between_members_as_percent_of_their_mean_size": 19.0}, "CCSD(T) on a cluster against r²SCAN+rVV10": {"on_each_member's_sign": {"agree": 2, "disagree": 0}, "on_each_pair's_order": {"agree": 1, "disagree": 0}, "mean_difference": 0.055, "mean_absolute_difference_as_percent_of_the_mean_size": 13.6, "mean_absolute_difference_in_changes_between_members_as_percent_of_their_mean_size": 23.8}, "RPBE against r²SCAN+rVV10": {"on_each_member's_sign": {"agree": 1, "disagree": 0, "too_close_to_tell": 1}, "on_each_pair's_order": {"agree": 1, "disagree": 0}, "mean_difference": 0.355, "mean_absolute_difference_as_percent_of_the_mean_size": 87.7, "mean_absolute_difference_in_changes_between_members_as_percent_of_their_mean_size": 52.4}, "ωB97M-V on a cluster against r²SCAN+rVV10": {"on_each_member's_sign": {"agree": 2, "disagree": 0}, "on_each_pair's_order": {"agree": 1, "disagree": 0}, "mean_difference": 0.03, "mean_absolute_difference_as_percent_of_the_mean_size": 7.4, "mean_absolute_difference_in_changes_between_members_as_percent_of_their_mean_size": 19.0}}}, {"quantity": "the reaction energy, in eV", "methods_and_checks": ["Plane-wave PAW DFT on slabs in VASP 6.6.1, with no zero-point terms. A learned potential proposed the structures, r²SCAN+rVV10 converged them, and any other method is a single point on those. This sort of step hasn't been checked against measurements. Where 17 of our saddles' energies from the gas were set against experiments, mostly for small molecules on silicon and metals, r²SCAN+rVV10 was off by 0.38 eV on average (70% of their mean size), and too low in 16. On the same structures the error was 0.30 eV (55%) in rev-vdW-DF2, 0.28 eV (51%) in RPBE. These checks, and any counts of repeated searches, are from calculations in our DFT code, another code. On our DFT code's structures for 81 cases, VASP's barriers and energies differed from that code's by a mean 0.016 eV in r²SCAN+rVV10 (1.4% of their mean size), by 0.009 eV or less in HSE06-D3(BJ) and RPBE (under 1%), and by 0.031 eV in rev-vdW-DF2 (3%). In the 38 quickest of 64 cases that were repeated whole, r²SCAN+rVV10's values differed by a median 0.013 eV (1%). But three of those searches ended with another path or site, and had values up to fourfold, or 1.5 eV, apart. RPBE has no dispersion term, so can put a state that dispersion binds, as it does a large adsorbed molecule, far too high. The methods' agreement is therefore also counted without it. A value “on a cluster” is a hybrid's on the slab, corrected to the named method on a cluster that is cut from it, and so isn't independent of that hybrid's."], "members": [{"member": "α-cristobalite SiO₂(101) with 4.9 single silanols per nm²", "note": "Its own record lists a doubt. Its radical was aimed by rule, with no wider search. It takes a hydrogen bond from an OH at the path's start, but not at its top saddle.", "r²SCAN+rVV10": -0.77, "CCSD(T) on a cluster": -0.69, "HSE06-D3(BJ)": -0.87, "rev-vdW-DF2": -0.95, "RPBE": -0.92, "ωB97M-V on a cluster": -0.74}, {"member": "β-Si₃N₄(0001) with 6.0 NH₂ and 6.0 NH per nm²", "note": "Its radical was aimed by rule, with no wider search.", "r²SCAN+rVV10": -0.85, "HSE06-D3(BJ)": -0.94, "rev-vdW-DF2": -1.04, "RPBE": -1.15}], "agreement": {"margin": 0.03, "all methods but CCSD(T) on a cluster and RPBE and ωB97M-V on a cluster": {"on_each_member's_sign": {"agree": 2, "disagree": 0}, "on_each_pair's_order": {"agree": 1, "disagree": 0}}, "all methods": {"on_each_member's_sign": {"agree": 2, "disagree": 0}, "on_each_pair's_order": {"agree": 1, "disagree": 0}}, "HSE06-D3(BJ) against r²SCAN+rVV10": {"on_each_member's_sign": {"agree": 2, "disagree": 0}, "on_each_pair's_order": {"agree": 1, "disagree": 0}, "mean_difference": -0.095, "mean_absolute_difference_as_percent_of_the_mean_size": 11.7, "mean_absolute_difference_in_changes_between_members_as_percent_of_their_mean_size": 12.5}, "rev-vdW-DF2 against r²SCAN+rVV10": {"on_each_member's_sign": {"agree": 2, "disagree": 0}, "on_each_pair's_order": {"agree": 1, "disagree": 0}, "mean_difference": -0.185, "mean_absolute_difference_as_percent_of_the_mean_size": 22.8, "mean_absolute_difference_in_changes_between_members_as_percent_of_their_mean_size": 12.5}, "RPBE against r²SCAN+rVV10": {"on_each_member's_sign": {"agree": 2, "disagree": 0}, "on_each_pair's_order": {"agree": 1, "disagree": 0}, "mean_difference": -0.225, "mean_absolute_difference_as_percent_of_the_mean_size": 27.8, "mean_absolute_difference_in_changes_between_members_as_percent_of_their_mean_size": 187.5}}}]}